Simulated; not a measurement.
{"formula": "Ba4Sb3", "space_group": "I-43d", "property": "orbital make-up of the electronic states", "method": {"name": "r²SCAN+rVV10, with Löwdin's projections of the states", "program": "our DFT code", "known_error": "In our tests on 61 crystals, our DFT code and VASP agreed within 0.05 eV on a centre and 1 point on a share nine times in ten, but another choice of orbitals often changes a share by 10 to 60% of itself, and typically moves a centre by 0.1 eV, or by 0.3 for an early metal's d and 0.7 for a metal's p."}, "notes": ["Our DFT code projects the states on free atoms' orbitals, made orthogonal by Löwdin's method, and our own script averages over energy, so counts and shares are approximate.", "A shell's centre is the mean energy of the middle 80% of its filled states, over all its element's atoms, and its marks are the means around their 10% and 90% points. Its count includes its share of the bonds, so a formally empty shell has one too.", "Energies are from the Fermi level, and states are counted down to −17 eV. A shell may have gaps between its marks, so its centre is a mean and needn't be a level. Weight in a distant band can pull a mark far out, and the centre too.", "Densities of states are of both spins, and are converged to about 5%, except beside narrow peaks and in dips. Those at the Fermi level are averaged over about 0.1 eV, so beside a steep edge they take in its tail.", "The rest of the states lies in shells that aren't named, such as most elements' outer s, or in no orbital, as between the atoms. Most metals' empty p shells aren't projected on, so their neighbours' counts and shares take in part of that weight.", "The empty d shell of Ba is projected on for the shares, and not for the counts.", "The d shell of Ba is wide enough to take in part of the neighbours' states, so its weight at the Fermi level can be too high.", "These states are calculated without spin–orbit coupling, which would split Ba 5p and Sb 5p."], "caution": "The crystal's structure or ground state is in some doubt; see the notes after the results.", "structure": {"cell": {"a": 10.444}, "sites": [["Ba", "16c", 0.0736, 0.0736, 0.0736], ["Sb", "12a", 0.375, 0, 0.25]], "relaxed_in": "r²SCAN+rVV10", "starting_structure": "a calculated one, made by putting other elements into a structure from the Materials Project or the Crystallography Open Database and relaxing it with the learned potential PET-OMat"}, "values": {"filled_shells": {"Ba 5p": {"electrons_per_atom": 6.0, "centre_eV": -13.15, "lower_mark_eV": -13.5, "upper_mark_eV": -12.9}, "Sb 5s": {"electrons_per_atom": 1.8, "centre_eV": -7.65, "lower_mark_eV": -7.9, "upper_mark_eV": -7.5}, "Sb 5p": {"electrons_per_atom": 4.8, "centre_eV": -0.78, "lower_mark_eV": -1.6, "upper_mark_eV": -0.2}}, "states_at_the_fermi_level_per_eV_per_atom": 1.1, "mean_states_per_eV_per_atom_in_ranges_from_the_fermi_level": {"−1.5 to 0 eV": 1.36, "−0.3 to 0 eV": 1.38, "0 to 0.3 eV": 0.46, "0 to 1.5 eV": 0.098}, "shares_at_the_fermi_level_percent": {"Sb 5p": 76, "Ba 5d": 20, "the rest": 4}, "states_at_the_fermi_level_per_eV_per_atom_of_its_element": {"Ba 5d": 0.37, "Sb 5s": 0.011, "Sb 5p": 1.95}}, "ground_state": {"method": "r²SCAN+rVV10", "program": "our DFT code", "energy_above_hull_meV_per_atom": 31, "magnetic_order": "none"}, "notes_on_the_results": {"notes": ["Within 1.5 eV of the Fermi level the density of states, per eV and atom and averaged over about 0.1 eV, is highest (2.02) at −0.80 eV. It stays above half of that from −1.08 to +0.03 eV. Unaveraged, it is under 0.002, as in a gap or a very light band, from about +0.44 to +1.64 eV.", "The remaining notes are on the crystal's structure and ground state.", "Spin–orbit coupling takes the ground state's density of states at the Fermi level from 1.10 to 0.75 per eV per atom. So large a change may come from a sharp peak, and is then unreliable."]}, "run_times": {"this_property": ["Our DFT code, r²SCAN+rVV10 single point with density of states, 2 runs (14 atoms, 5×5×5 k-mesh, 9×9×9 k-mesh for the density of states): 32 to 39 s each on 16 vCPUs.", "Of these, the runs added for the analysis of the shells (methods run: r²SCAN+rVV10) used 10 vCPU-minutes.", "Of these, the runs added for the analysis of the Fermi level (methods run: r²SCAN+rVV10) used 8.5 vCPU-minutes.", "A calculation may also rest on runs that weren't added for it."]}}